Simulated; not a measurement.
{"formula": "CuMg(SO4)2", "space_group": "P2_1/c", "property": "dielectric response", "method": {"name": "r²SCAN finite displacements for the vibrations and the Born charges, by forces and Berry phases, and HSE06 perturbation theory for the electronic permittivity, at 0 K, in its magnetic order", "program": "dft", "known_error": "In our tests of this method on magnetic insulators in which HSE06 gave a value, most of them with a U, the electronic permittivity was typically 5% from the measured one (12 crystals, whose mean errors reached 10%), and the static one typically 7% (15, many measured at room temperature, whose mean errors reached 21%)."}, "notes": ["Perturbation theory here doesn't take r²SCAN with spin, so the electronic permittivity is HSE06's, on the same structure.", "The indices and the reflectance, at normal incidence, hold well below the gap and above the vibrations, and the polarisability is by Clausius and Mossotti's relation. A single permittivity is a mean over directions, and the single index and the reflectance follow from the mean electronic permittivity. The principal indices are listed lowest first, and the birefringence is their spread.", "Tensors have x along a and y in the plane of a and b, and a Born tensor is that of the atom at its site's listed position, with a row for each direction of the field. An element's sites are numbered in the structure's order.", "The listed frequencies are harmonic, at Γ and transverse, with each degenerate set given once. Stability away from Γ wasn't calculated.", "The remaining notes are on the crystal's structure and ground state.", "r²SCAN can choose the wrong magnetic order, or give one to a crystal that really has none."], "caution": "The crystal's structure or ground state is in some doubt; see the notes after the results.", "structure": {"cell": {"a": 4.889, "b": 8.413, "c": 7.909, "beta": 121.6}, "sites": [["Cu", "2a", 0, 0, 0], ["Mg", "2d", 0.5, 0, 0.5], ["S", "4e", 0.1845, 0.1826, 0.7261], ["O", "4e", 0.1268, 0.6389, 0.9448], ["O", "4e", 0.191, 0.1376, 0.2441], ["O", "4e", 0.2373, 0.1206, 0.9156], ["O", "4e", 0.4502, 0.1301, 0.7047]], "relaxed_in": "r²SCAN", "starting_structure": "a calculated one from the Open Quantum Materials Database"}, "values": {"static_permittivity": 6.22, "electronic_permittivity": 2.68, "ionic_permittivity": 3.54, "refractive_index": 1.64, "principal_refractive_indices": [1.589, 1.654, 1.668], "birefringence": 0.079, "reflectance_below_the_gap": 0.058, "electronic_polarisability_Å3_per_formula_unit": 11.9, "static_permittivity_tensor": [[5.67, 0, -0.05], [0, 7.18, 0], [-0.05, 0, 5.81]], "electronic_permittivity_tensor": [[2.62, 0, -0.12], [0, 2.73, 0], [-0.12, 0, 2.69]], "born_charges_e": [{"site": "Cu", "mean": 2.2, "tensor": [[2.02, 0.2, -0.23], [0.54, 2.28, 0.33], [-0.51, 0.1, 2.29]]}, {"site": "Mg", "mean": 2.33, "tensor": [[2.42, -0.25, -0.28], [0.01, 2.19, -0.06], [0.26, 0.12, 2.37]]}, {"site": "S", "mean": 3.91, "tensor": [[3.73, 0.42, -0.6], [-0.17, 4.31, -0.11], [-0.05, -0.72, 3.68]]}, {"site": "O1", "mean": -1.43, "tensor": [[-1.51, 0.34, -0.43], [0.34, -1.19, 0.28], [-0.56, 0.18, -1.58]]}, {"site": "O2", "mean": -1.63, "tensor": [[-0.83, 0.29, 0.09], [-0.08, -2.77, -0.07], [-0.09, -0.44, -1.29]]}, {"site": "O3", "mean": -1.57, "tensor": [[-1.37, -0.55, 0.93], [-0.51, -1.37, 0.79], [0.7, 0.71, -1.97]]}, {"site": "O4", "mean": -1.54, "tensor": [[-2.24, 0.55, 0.26], [0.62, -1.21, -0.04], [0.12, -0.01, -1.17]]}], "infrared_active_frequencies_cm-1": [78, 97, 108, 135, 142, 151, 170, 177, 192, 198, 231, 244, 246, 283, 285, 312, 316, 338, 363, 395, 405, 488, 491, 494, 494, 588, 590, 601, 606, 682, 700, 950, 965, 1066, 1066, 1133, 1148, 1199, 1217], "permittivity_that_each_adds": [0.04, 0.29, 0.34, 0.04, 0.02, 0.0, 0.04, 0.13, 0.25, 0.04, 0.0, 0.02, 0.11, 0.48, 0.1, 0.32, 0.01, 0.09, 0.15, 0.04, 0.16, 0.02, 0.02, 0.01, 0.03, 0.03, 0.02, 0.02, 0.01, 0.08, 0.0, 0.19, 0.01, 0.1, 0.06, 0.14, 0.0, 0.13, 0.0], "other_optical_frequencies_cm-1": [127, 137, 145, 162, 182, 210, 214, 222, 226, 250, 279, 325, 451, 476, 484, 494, 579, 588, 596, 598, 671, 680, 948, 986, 1056, 1145, 1146, 1169, 1203, 1228], "highest_polar_longitudinal_frequency_cm-1": 1295}, "ground_state": {"method": "r²SCAN", "program": "dft", "energy_above_hull_meV_per_atom": 0, "magnetic_order": "antiferromagnetic"}, "notes_on_the_results": {"notes": ["Of the 3.54 that the ions add to the mean permittivity, 0.48 comes from the vibration at 283 cm⁻¹ (kinetic energy 65% Mg, 22% O and 11% Cu), 0.34 from that at 108 cm⁻¹ (75% Cu and 17% O) and 0.32 from that at 312 cm⁻¹ (72% Mg and 24% O). The lowest vibration that adds 0.1 or more is at 97 cm⁻¹ (43% O, 35% Cu and 13% S), and adds 0.29. The polar vibrations' mean frequency, weighted by what each adds and taken over inverse squares, is 194 cm⁻¹. That leaves out those under 97 cm⁻¹, which together add only 0.04.", "The lowest optical vibration's kinetic energy is 56% Cu and 34% O, and the highest one's 57% O and 43% S.", "The structure's symmetry forbids piezoelectricity.", "For comparison, the crystal was relaxed again and calculated wholly in PBEsol, with a U of 7 eV on Cu. Its volume there is 0.7% larger. Its gap on the k-mesh is then 1.80 eV. That gives a mean electronic permittivity of 3.15 and a static one of 7.19, with the lowest vibration at 70 cm⁻¹. That relaxation, and any run in PBEsol with phonons or Berry phases, count in this record's times, but not in its values.", "The remaining notes are on the crystal's structure and ground state.", "Without a U, the gap in r²SCAN of a compound with moments on an open d shell can be several times too narrow."]}, "run_times": {"this_property": ["r²SCAN finite-difference Γ-point phonons with their ground state (24 atoms, 60 k-points, spin-polarised): 14 min on 16 vCPUs (AMD EPYC).", "r²SCAN single point with Berry-phase polarisation, 37 runs (24 atoms, 120 k-points, spin-polarised): 20 to 44 s each on 16 vCPUs, summing to 21 min.", "HSE06 single point (24 atoms, 20 k-points, spin-polarised): 42 s on 16 vCPUs (AMD EPYC).", "HSE06 DFPT permittivity and Born charges with their ground state (24 atoms, 20 k-points, further k-points of its own for the field's response, spin-polarised): 5.5 min on 32 vCPUs (AMD EPYC).", "PBEsol+U single point, 4 runs (24 atoms, spin-polarised): from 15 s (24 k-points, light settings) to 20 s (36 k-points) on 4 vCPUs (AMD EPYC), summing to 68 s.", "PBEsol+U single point (24 atoms, 144 k-points, spin-polarised): 24 s on 16 vCPUs (AMD EPYC).", "PBEsol+U search for the lowest filling of the orbitals, 2 runs (24 atoms, 12 k-points, spin-polarised, light settings): 10 to 14 s each on 4 vCPUs (AMD EPYC).", "PBEsol+U relaxation (24 atoms, 36 k-points, spin-polarised, 6 steps): 20 s on 16 vCPUs (AMD EPYC).", "PBEsol+U single point with band energies, 2 runs (24 atoms, 144 k-points, spin-polarised): 27 s (bands at 30 k-points) and 40 s (bands at 102 k-points) on 16 vCPUs (AMD EPYC).", "PBEsol+U DFPT Γ-point phonons, permittivity and Born charges with their ground state (24 atoms, 60 k-points, further k-points of its own for the field's response, spin-polarised): 3.1 min on 16 vCPUs (AMD EPYC).", "Together these used 14 vCPU-hours."]}}